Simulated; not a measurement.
{"formula": "HfV2O7", "space_group": "Pa-3", "property": "surface energy and band edges", "of": {"face": "(2 1 0)", "termination": "0.5 O (out of HfO3), with 1.5 O (out of VO2) at 1.27 Å, half a plane of VO at 1.52 Å, half a plane of HfO at 1.98 Å, O at 2.29 Å, half a plane of VO at 2.45 Å, VO0.5 (out of VO2) at 2.62 Å, O at 2.98 Å, HfO2.5 (out of HfO3) at 3.97 Å and O at 4.95 Å beneath it as cut"}, "method": {"name": "r²SCAN on a slab", "program": "dft"}, "notes": ["The cut isn't flat, but goes round some atoms.", "The cut breaks 6.8 Hf–O (2.06 Å) bonds per nm², for the two new faces together.", "The slab is bare and stoichiometric. A learned potential (PET-OMat) chose its cut and starting positions, from which r²SCAN relaxed it, with its middle held.", "The values leave out spin–orbit coupling.", "The remaining notes are on the crystal's structure and ground state.", "In our tests on thirteen oxides of pentavalent V, the gap in r²SCAN was from 13% narrower than the measured one to 30% wider, and more often wider."], "caution": "Some of these results are doubtful; see the notes after them.", "values": {"surface_energy_J_per_m2": null, "ionisation_energy_eV": null, "electron_affinity_eV": null}, "structure": {"cell": {"a": 8.874}, "sites": [["Hf", "4a", 0, 0, 0], ["V", "8c", 0.3854, 0.3854, 0.3854], ["O", "4b", 0.5, 0.5, 0.5], ["O", "24d", 0.0634, 0.7039, 0.4078]], "relaxed_in": "r²SCAN", "starting_structure": "a calculated one from the Materials Project", "slab": {"atoms": 200, "thickness_A": 19.8, "surface_cell": {"a": 8.87, "b": 19.84, "gamma": 90.0}}}, "ground_state": {"method": "r²SCAN", "program": "dft", "energy_above_hull_meV_per_atom": 0, "magnetic_order": "none"}, "notes_on_the_results": {"notes": ["More than 3.5 Å below the face, neighbouring atoms move 1.2 Å against each other as the slab relaxes, so it may no longer be a piece of this crystal. So its figures are unreliable, and none is given as a value."], "on_the_method": {"known_error": "None applies, since it gives no value."}}, "run_times": {"this_property": ["The learned potential PET-OMat, first guess at the structure, which DFT may not use (40 atoms): 18 s on 4 vCPUs (AMD EPYC).", "The learned potential PET-OMat, screening and relaxations of candidate slabs, 4 runs: from 4.5 min (at most 128 atoms, 1 face) to 14 min (at most 200 atoms, 2 faces) on 16 vCPUs (AMD EPYC), summing to 37 min.", "r²SCAN relaxation in a fixed cell, 6 runs (cell with vacuum): from 66 s (80 atoms, 4 k-points, 8 steps) to 23 min (200 atoms, 6 k-points, 17 steps) on 16 vCPUs (AMD EPYC), summing to 34 min.", "r²SCAN single point, 8 runs: from 25 s (40 atoms, 72 k-points) to 7.0 min (200 atoms, 8 k-points, cell with vacuum) on 16 vCPUs, summing to 18 min.", "r²SCAN single point, 2 runs (40 atoms): 21 s (3×3×3 k-mesh) and 38 s (24 k-points) on 4 vCPUs (AMD EPYC).", "r²SCAN single point with band energies, 3 runs (cell with vacuum): from 3.7 min (120 atoms, 6 k-points, bands at 14 k-points) to 10 min (200 atoms, 8 k-points, bands at 10 k-points) on 16 vCPUs (AMD EPYC), summing to 18 min.", "r²SCAN single point with band energies (40 atoms, 3×3×3 k-mesh, bands at 1 k-point): 18 s on 4 vCPUs (AMD EPYC).", "HSE06 single point with band energies (40 atoms, 3×3×3 k-mesh, bands at 1 k-point): 57 s on 32 vCPUs (AMD EPYC).", "HSE06 single point (80 atoms, 4 k-points, cell with vacuum): 29 min on 32 vCPUs (AMD EPYC).", "Together these used 45 vCPU-hours.", "These runs were for 3 cuts of its faces together."]}}